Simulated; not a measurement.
{"formula": "NiSiO3", "space_group": "C2/c", "property": "lattice thermal conductivity", "of": {"temperature_K": 300}, "method": {"name": "the phonons' Boltzmann equation with three-phonon, four-phonon and isotope scattering but none by spins, and wave-like tunnelling between branches, on forces from r²SCAN+U", "program": "The DFT code, phono3py 4.13 and FourPhonon 1.3, with our own scripts for the force constants", "known_error": "In our test of r²SCAN near 300 K on 44 crystals that are bonded in three dimensions, it lay typically 13% above single crystals' measured values and 50% above polycrystals', and one in ten was off by a factor of 2. None of those was a metal or a magnet, or held hydrogen."}, "notes": ["The crystal is taken as perfectly ordered, and any mixing of its elements on one kind of site, as in a solid solution, would usually lower the conductivity, and greatly if their masses differ widely.", "The conductivity is a mean over directions, for the perfect lattice as it is at 0 K, whether or not that survives to this temperature.", "The force constants were fitted to the forces in 36 randomly displaced supercells, with Born charges found by perturbation theory with PBEsol+U, on the crystal as relaxed in that, with a U of 6.2 eV on Ni.", "The forces are those of the antiferromagnetic state that was calculated, at 0 K. Heat that the spins carry is left out, and so is their scattering of phonons. That scattering would lower the lattice's part, above all where the spins are disordered. In our test at 300 K, MnF₂, MnO and MnTe, and NiO and Fe₂O₃ with a U, came out at 0.7 to 1.4 times their measured conductivities, but Cr₂O₃ at 3.4 times.", "The strongest bonds set the cubic forces' share, which says little of a loosely held atom.", "The carriers' medians are weighted by the heat that each mode carries, and that of the free path needn't be the product of the other two. These medians follow whichever modes still carry the heat, so more scattering can raise them.", "The carriers' speed along a direction is only its part that way, and the figures that name no direction are of the mean.", "Branches are counted from the lowest at each wavevector.", "The phonons' mesh has 350 wavevectors, and a listed mode's share of the heat is that of all its equivalent wavevectors together. The modes nearest Γ also stand for the longer waves that the mesh misses, so their shares, and those of the lowest frequencies, depend on the mesh.", "Tunnelling between branches is in the conductivity, and is left out of the shares of the heat and of the medians.", "An element's sites are numbered in the order in which the structure lists them.", "The heat capacity and the diffusivity too are the vibrations' alone.", "Wavevectors q are in the reciprocal axes of the conventional cell.", "The remaining notes are on the crystal's structure and ground state.", "In our tests on oxides of divalent Mn or Ni, the gap in r²SCAN with a U was mostly too narrow, by up to 1.8 eV.", "r²SCAN+U can choose the wrong magnetic order, or give one to a crystal that really has none."], "structure": {"cell": {"a": 10.001, "b": 8.779, "c": 5.296, "beta": 112.58}, "sites": [["Ni", "4e", 0, 0.0949, 0.25], ["Ni", "4e", 0, 0.7449, 0.25], ["Si", "8f", 0.2063, 0.4099, 0.2017], ["O", "8f", 0.1177, 0.0913, 0.6648], ["O", "8f", 0.123, 0.2506, 0.1537], ["O", "8f", 0.1512, 0.475, 0.8856]], "relaxed_in": "r²SCAN+U (U = 2.4 eV on Ni)", "starting_structure": "a calculated one from the Open Quantum Materials Database"}, "values": {"conductivity_W_per_m_K": 5.7, "conductivity_by_axis_W_per_m_K": {"a": 4.8, "b": 3.7, "c": 8.5}, "principal_conductivities_W_per_m_K": [3.7, 4.8, 8.7], "isotopically_pure_conductivity_W_per_m_K": 5.8, "conductivity_in_100_nm_grains_W_per_m_K": 4.3, "conductivity_by_axis_within_one_100_nm_grain_W_per_m_K": {"a": 3.6, "b": 2.9, "c": 6.6}, "frequency_below_which_heat_is_carried_in_100_nm_grains_cm-1": {"50%": 109, "90%": 329}, "percent_of_heat_by_the_lowest_three_branches_in_100_nm_grains": 53, "lattice_thermal_diffusivity_mm2_per_s": 2.2, "isochoric_heat_capacity_MJ_per_m3_K": 2.58, "heat_carriers": {"median_free_path_nm": 18, "median_speed_km_per_s": 3.5, "median_lifetime_ps": 5.1, "percent_of_heat_capacity_that_carries_half_the_heat": 1.1}, "heat_carriers_along_the_best_direction": {"median_speed_km_per_s": 3.0, "median_lifetime_ps": 3.8, "percent_of_heat_capacity_that_carries_half_the_heat": 1.1}, "heat_carriers_along_the_worst_direction": {"median_speed_km_per_s": 2.6, "median_lifetime_ps": 5.6, "percent_of_heat_capacity_that_carries_half_the_heat": 0.45}, "frequency_below_which_heat_is_carried_cm-1": {"50%": 83, "90%": 284}, "percent_of_heat_by_frequency_cm-1": {"0 to 50": 23, "50 to 100": 35, "100 to 150": 15, "150 to 200": 7, "200 to 250": 6, "250 to 300": 5, "300 to 350": 2, "350 to 400": 1, "400 to 450": 1, "over 450": 4}, "percent_of_heat_by_branch": {"1": 21, "2": 26, "3": 18, "4": 3, "5": 3, "6": 3, "7 to 60": 27}, "modes_that_carry_the_most_heat": [{"branch": 3, "at": "q = (1/5, 0, 0)", "equivalent_wavevectors": 2, "frequency_cm-1": 56, "speed_km_per_s": 7.5, "lifetime_ps": 29, "percent_of_heat": 5.4}, {"branch": 2, "at": "q = (0, 0, 1/7)", "equivalent_wavevectors": 2, "frequency_cm-1": 41, "speed_km_per_s": 4.2, "lifetime_ps": 61, "percent_of_heat": 4.7}, {"branch": 1, "at": "q = (0, 0, 1/7)", "equivalent_wavevectors": 2, "frequency_cm-1": 40, "speed_km_per_s": 4.2, "lifetime_ps": 58, "percent_of_heat": 4.4}, {"branch": 2, "at": "q = (1/5, 1/5, 0)", "equivalent_wavevectors": 4, "frequency_cm-1": 43, "speed_km_per_s": 4.2, "lifetime_ps": 19, "percent_of_heat": 2.1}, {"branch": 1, "at": "q = (1/5, 1/5, −1/7)", "equivalent_wavevectors": 4, "frequency_cm-1": 40, "speed_km_per_s": 3.3, "lifetime_ps": 23, "percent_of_heat": 1.7}, {"branch": 3, "at": "q = (0, 1/5, 0)", "equivalent_wavevectors": 2, "frequency_cm-1": 48, "speed_km_per_s": 6.1, "lifetime_ps": 12, "percent_of_heat": 1.7}, {"branch": 2, "at": "q = (0, 1/5, 0)", "equivalent_wavevectors": 2, "frequency_cm-1": 32, "speed_km_per_s": 4.1, "lifetime_ps": 22, "percent_of_heat": 1.4}, {"branch": 3, "at": "q = (1/5, 1/5, 0)", "equivalent_wavevectors": 4, "frequency_cm-1": 72, "speed_km_per_s": 6.1, "lifetime_ps": 6.0, "percent_of_heat": 1.4}], "heat_capacity_weighted_anharmonic_linewidth_percent_of_frequency": 1.8, "cubic_forces_at_classical_thermal_displacements_percent_of_harmonic": 14, "four_phonon_percent_of_heat_carrying_phonons_scattering": 12, "tunnelling_percent_of_conductivity": 9}, "ground_state": {"method": "r²SCAN+U", "program": "dft", "energy_above_hull_meV_per_atom": 22, "magnetic_order": "antiferromagnetic"}, "notes_on_the_results": {"notes": ["The direction of the lowest principal value lies along b.", "The conductivity would be 14% higher without four-phonon scattering, and 1% lower in the relaxation-time approximation.", "Our own correction for the longest sound waves, which phono3py's mesh samples poorly, gives 13% of the conductivity.", "The grains' walls are taken to scatter every phonon. The conductivity in grains includes 0.52 W/(m K) of tunnelling, which was calculated again with the walls' scattering added to the modes' widths. The values by axis within one grain include tunnelling.", "Tunnelling isn't calculated again for the mean values without four-phonon scattering and with one isotope of each element, but is held at 0.52 W/(m K).", "By the fitted force constants, the lowest optical mode at Γ is 92 cm⁻¹, with 76% of its kinetic energy on O (68% on O3) and 19% on Si; and the lowest mode of the waves that double the cell, at the zone-boundary point q = (1, 0, 0), is 59 cm⁻¹, with 52% of its kinetic energy on O (29% on O2 and 19% on O3), 28% on Ni (27% on Ni2) and 19% on Si. A mode can be low because its atoms are heavy, so these shares needn't show which atom is held most loosely.", "A separate calculation of its harmonic spectrum, by frozen waves, found no imaginary mode at its own wavevectors."]}, "run_times": {"this_property": ["Drawing of randomly displaced supercells: 4 s on 4 vCPUs (AMD EPYC).", "r²SCAN+U single point, 40 runs (spin-polarised): from 36 s (120 atoms, 4 k-points) to 2.1 min (200 atoms, 4 k-points) on 16 vCPUs (AMD EPYC), summing to 45 min.", "PBEsol+U single point (40 atoms, 24 k-points, spin-polarised): 25 s on 4 vCPUs (AMD EPYC).", "PBEsol+U single point (40 atoms, 96 k-points, spin-polarised): 27 s on 16 vCPUs (AMD EPYC).", "PBEsol+U relaxation (40 atoms, 24 k-points, spin-polarised, 8 steps): 28 s on 16 vCPUs (AMD EPYC).", "PBEsol+U single point with band energies, 2 runs (40 atoms, 96 k-points, spin-polarised): 23 s (bands at 10 k-points) and 41 s (bands at 47 k-points) on 16 vCPUs (AMD EPYC).", "PBEsol+U DFPT permittivity and Born charges with their ground state (40 atoms, 24 k-points, 96-point k-mesh for the field's response in a reduced basis, spin-polarised): 10 min on 16 vCPUs (AMD EPYC).", "phono3py and FourPhonon, phonon Boltzmann transport with three-phonon scattering and randomly sampled four-phonon processes, after a fit of force constants to given forces (20 atoms, 350 three-phonon q-points): 8.9 min on 16 vCPUs (AMD EPYC).", "Together these used 18 vCPU-hours."]}}